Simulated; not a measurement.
{"formula": "ScIrSb", "space_group": "F-43m", "property": "plasma frequency and Fermi velocity", "method": {"name": "r²SCAN", "program": "The DFT code and BoltzTraP2 26.3.1", "known_error": "In our tests on 28 metals, its plasma frequencies missed the measured ones by 13% in the median and were mostly too high, most of all in the magnets Fe and FeSn, at 1.7 and 2.6 times the measured."}, "notes": ["BoltzTraP2 interpolated the bands from 120 irreducible k-points. The sums over the Fermi surface are at 300 K, without spin–orbit coupling. The plasma frequency is Drude's, unscreened. All electrons are taken to have one mean free path λ, which isn't calculated. Correlations that make electrons heavier are left out."], "values": {"plasma_frequency_eV": 4.49, "rms_fermi_velocity_1e5_m_per_s": 4.45, "resistivity_times_mean_free_path_1e-16_ohm_m2": 11.4}, "structure": {"cell": {"a": 6.309}, "sites": [["Sc", "4a", 0, 0, 0], ["Ir", "4c", 0.25, 0.25, 0.25], ["Sb", "4b", 0.5, 0.5, 0.5]], "relaxed_in": "r²SCAN", "starting_structure": "a calculated one, made by putting other elements into a structure from the Materials Project or the Crystallography Open Database and relaxing it with the learned potential PET-OMat"}, "ground_state": {"method": "r²SCAN", "program": "dft", "energy_above_hull_meV_per_atom": 0, "magnetic_order": "none"}, "notes_on_the_results": {"notes": ["On their own k-mesh, these sums have 0.82 states per eV and atom at the Fermi level."]}, "run_times": {"this_property": ["r²SCAN single point with band energies, 3 runs (3 atoms, 9×9×9 k-mesh): from 7 s (bands at 56 k-points) to 13 s (bands at 320 k-points) on 4 vCPUs (AMD EPYC), summing to 29 s.", "BoltzTraP2, band interpolation and Boltzmann transport, 2 runs (3 atoms, 3 bands): 6 s (56 irreducible k-points) and 6 s (120 irreducible k-points) on 4 vCPUs (AMD EPYC).", "Together these used 2.7 vCPU-minutes."]}}